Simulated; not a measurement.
{"formula": "Mg14NiVO16", "space_group": "Pmmm", "property": "orbital make-up of the electronic states", "method": {"name": "r²SCAN+U (U = 2.4 eV on Ni and 1 eV on V), with Löwdin's projections of the states", "program": "our DFT code", "known_error": "In our tests on eleven compounds of Cr to Ni, VASP's U, which acts on other orbitals than our DFT code's, gave the d states 1 to 9 points more of the valence edge, in one made the lowest empty state another band's, and moved the d states' centre up by up to 0.4 eV and the anion's p down by up to 0.6 in the five where those were compared, while another choice of orbitals often changes a share by 10 to 60% of itself."}, "notes": ["Our DFT code projects the states on free atoms' orbitals, made orthogonal by Löwdin's method, and our own script averages over energy, so counts and shares are approximate.", "A shell's centre is the mean energy of the middle 80% of its filled states, over all its element's atoms, and its marks are the means around their 10% and 90% points. Its count includes its share of the bonds, so a formally empty shell has one too.", "What a shell has below the lowest energy that is counted, as in the 2s bands of N, O and F, is left out, so its count can be short.", "Energies are from the valence-band top, and states are counted down to −12 eV. A shell may have gaps between its marks, so its centre is a mean and needn't be a level. Weight in a distant band can pull a mark far out, and the centre too.", "The U lowers the filled states of the shell that it acts on and raises the empty ones, so these figures depend on its size.", "The shares of the highest filled and the lowest empty state are means over any states that are degenerate with them. Those within 0.3 eV can differ, since a flatter band nearby can outweigh that state.", "The rest of the states lies in shells that aren't named, such as most elements' outer s, or in no orbital, as between the atoms. Most metals' empty p shells aren't projected on, so their neighbours' counts and shares take in part of that weight.", "The remaining notes are on the crystal's structure and ground state.", "In our tests on oxides, the gap in r²SCAN with a U missed measured ones by 0.5 eV on average, and was about as often too wide as too narrow.", "r²SCAN+U can choose the wrong magnetic order, or give one to a crystal that really has none."], "caution": "The crystal's structure or ground state is in some doubt; see the notes after the results.", "values": {"filled_shells": {"Ni 3d": {"electrons_per_atom": 8.2, "centre_eV": -5.06, "lower_mark_eV": -7.5, "upper_mark_eV": -3.2}, "V 3d": {"electrons_per_atom": 3.6, "centre_eV": -1.12, "lower_mark_eV": -6.0, "upper_mark_eV": 0.0}, "O 2p": {"electrons_per_atom": 5.5, "centre_eV": -4.98, "lower_mark_eV": -7.0, "upper_mark_eV": -3.6}}, "shares_within_0.3_eV_of_the_valence_band_top_percent": {"V 3d": 86, "O 2p": 12, "the rest": 2}, "shares_within_0.3_eV_of_the_conduction_band_bottom_percent": {"Ni 3d": 82, "O 2p": 12, "V 3d": 1, "the rest": 4}, "shares_of_the_highest_filled_state_percent": {"V 3d": 85, "O 2p": 13, "the rest": 2}, "shares_of_the_lowest_empty_state_percent": {"Ni 3d": 79, "O 2p": 10, "V 3d": 3, "the rest": 7}}, "structure": {"cell": {"a": 4.214, "b": 8.422, "c": 8.425}, "sites": [["Mg", "1a", 0, 0, 0], ["Mg", "1c", 0, 0, 0.5], ["Mg", "2o", 0.5, 0.2511, 0], ["Mg", "2p", 0.5, 0.2493, 0.5], ["Mg", "2s", 0.5, 0, 0.2498], ["Mg", "2t", 0.5, 0.5, 0.2481], ["Mg", "4u", 0, 0.2502, 0.249], ["Ni", "1e", 0, 0.5, 0], ["V", "1g", 0, 0.5, 0.5], ["O", "1b", 0.5, 0, 0], ["O", "1d", 0.5, 0, 0.5], ["O", "1f", 0.5, 0.5, 0], ["O", "1h", 0.5, 0.5, 0.5], ["O", "2m", 0, 0.2486, 0], ["O", "2n", 0, 0.2452, 0.5], ["O", "2q", 0, 0, 0.2492], ["O", "2r", 0, 0.5, 0.2459], ["O", "4v", 0.5, 0.2507, 0.2499]], "relaxed_in": "r²SCAN+U (U = 2.4 eV on Ni and 1 eV on V)", "starting_structure": "a calculated one from the Materials Project"}, "ground_state": {"method": "r²SCAN+U", "program": "our DFT code", "energy_above_hull_meV_per_atom": 32, "magnetic_order": "antiferromagnetic"}, "notes_on_the_results": {"notes": ["The remaining notes are on the crystal's structure and ground state.", "The lowest calculated mixture of competing phases rests on the fitted energy of Ni, with which that metal's compounds are usually off by 0.1 eV for each of its atoms, and seldom by over 0.3. Alloys and other metal-rich compounds of Ni are left out in r²SCAN+U, and one of them might lower the mixture."]}, "run_times": {"this_property": ["Our DFT code, r²SCAN+U single point with density of states (64 atoms, 48 k-points, 448-point k-mesh for the density of states, spin-polarised): 3.7 min on 16 vCPUs (AMD EPYC)."]}}